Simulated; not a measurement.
{"material": "Pt₃Sn(111) on Si₃N₄(10−10) (α-silicon nitride structure)", "family": "metal films on covalent crystals", "design": {"metal": "Pt3Sn(111)", "substrate": "alpha-Si3N4(10-10)"}, "interface": "Pt₃Sn(111) on Si₃N₄(10−10) (α-silicon nitride structure)", "metal_structure": "L1₂", "model": "A clean film on a clean face, at 0 K. It is strained to a common cell with at least six of its atoms to a layer, and never to a smaller one or a multiple of that, even where the two lattices match, so it usually meets the face at many different sites. The work of adhesion is the work to part them, or twice the metal's surface energy if that is less. The contact angle follows from it by the Young–Dupré equation.", "method": "r²SCAN+rVV10 with PAW, in the DFT code. The learned potential PET-MAD searched for the face's reconstruction and the film's placing, and DFT relaxed the lowest that it found, with the ceramic's lower half held and the film's outer layers rigid. There is no dipole correction. The search had left different reconstructions on the slab's top and its underside, and the film was laid on each. The first is the top's, and the second is the underside's, copied to the top. The work is counted from the more stable interface, which is the first, to the lower of the two bare slabs and of the two free films. The structures, the distances and the work before the sides relax are that interface's. The ceramic's surface energy is that of a slab with the lower of those two reconstructions on both sides, by r²SCAN+rVV10, with its own PAW datasets and a smooth cutoff centred on 510 eV. Each material's crystal, the ceramic's surface energy and the metal's were calculated once beforehand, and aren't among this design's timed runs. The crystals are from the DFT code, and a surface energy whose method isn't given above is from the DFT code.", "check_against_measurements": {"summary": "This method failed its check. The work of adhesion was compared with published wetting, mostly read at second hand. Nearly all is of liquid drops, whose works were divided by 0.78, the median ratio of the liquids' measured tensions to the calculated surface energies. On 27 pairs, changes were 0.65 J/m² off, where 0.45 was allowed and predicting none gives 0.61, and the values were 0.7 J/m² too high on average, perhaps because the measured faces were oxidised. Changes of metal on one crystal were 0.44 off, against 0.70, and changes of crystal 0.92, against 0.36. The angle was not scored, and the height and the barrier are unchecked. Only six of the listed crystals were compared, and no film of Sb, Bi or a compound.", "properties": {}}, "known_limit": "The work to part is the strained film's, while the metal's surface energy is the unstrained one. The contact angle, the cap on the work of adhesion and any interface energy therefore mix the two, and may be biased where the strain changes the film's area by over 5%, as it does in this cell. The size of that bias wasn't calculated.", "warnings": ["To fit the cell, the film is strained by over 7% in one direction, far more than a thick film would hold. The work to part is that strained film's, while the metal's surface energy, which sets the contact angle and caps the work of adhesion, is the unstrained one.", "The film is perfectly ordered, and none of its elements is let gather at a face. Its contact angle is only formal."], "caution": "Some of these results are doubtful; see the notes after them.", "work_of_adhesion_J_per_m2": 2.16, "work_to_part_J_per_m2": 2.16, "work_to_part_before_sides_relax_J_per_m2": 4.41, "work_to_part_by_PET_MAD_J_per_m2": null, "given_back_as_sides_relax_J_per_m2": null, "contact_angle_degrees": null, "metal_surface_energy_J_per_m2": 1.71, "ceramic_surface_energy_mean_of_both_faces_J_per_m2": 2.9, "first_layer_above_highest_ceramic_atom_angstrom": 1.75, "first_layer_to_nearest_ceramic_atom": {"Pt–Si": {"least_angstrom": 2.3, "mean_angstrom": 3.0, "film_atoms": 15, "film_atoms_near_the_least": 7, "near_means_within_angstrom": 0.35}, "Pt–N": {"least_angstrom": 2.0, "mean_angstrom": 3.39, "film_atoms": 15, "film_atoms_near_the_least": 1, "near_means_within_angstrom": 0.35}, "Sn–Si": {"least_angstrom": 3.0, "mean_angstrom": 3.29, "film_atoms": 5, "film_atoms_near_the_least": 3, "near_means_within_angstrom": 0.35}, "Sn–N": {"least_angstrom": 2.01, "mean_angstrom": 2.69, "film_atoms": 5, "film_atoms_near_the_least": 3, "near_means_within_angstrom": 0.35}}, "in_the_top_angstrom_of_a_cell_of_the_bare_face": "5 N and 3 Si, for the reconstruction under the film", "area_angstrom2": 130.4, "film_principal_strains": [0.031, -0.0916], "angle_as_laid_between_film_shortest_in_plane_bond_and_face_shortest_repeat_degrees": 0.0, "k_mesh": [5, 1, 1], "electron_barrier_with_HSE06_edges_eV": 4.6, "ceramic_HSE06_gap_on_its_mesh_eV": 6.14, "barrier_range_over_the_middle_atoms_eV": 0.55, "barrier_definition": "The bulk's HSE06 conduction edge, lined up on the electrostatic potential at the slab's middle atoms, less the slab's r²SCAN+rVV10 Fermi level. The range is the span of those atoms' line-ups. That span is between single sites of a thin, relaxed slab, and isn't the mean's error. In 173 test designs the innermost atoms alone moved the mean by at most about 0.25 eV.", "crystals": ["Si₃N₄ is indexed in P31c, with a = 7.742 Å, c = 5.614 Å, as DFT relaxed it. It started from the Materials Project's entry mp-2245, which PET-MAD relaxed first.", "Pt₃Sn is indexed in Pm-3m, with a = 4.010 Å, as DFT relaxed it. It started from the Crystallography Open Database's entry 1523555, which PET-MAD relaxed first."], "structure_relaxed_by_PET_MAD": {"cell_angstrom": [[0.0, 5.614, 0.0], [-23.226, 0.0, 0.0], [0.0, 0.0, 32.839]], "elements": ["Si", "Si", "Si", "Si", "Si", "Si", "N", "N", "N", "N", "N", "N", "N", "N", "N", "N", "N", "N", "N", "N", "N", "Si", "Si", "Si", "Si", "Si", "Si", "Si", "Si", "Si", "Si", "Si", "Si", "N", "N", "N", "N", "N", "N", "N", "N", "N", "N", "N", "N", "N", "N", "N", "N", "N", "N", "Si", "Si", "Si", "Si", "Si", "Si", "Si", "Si", "Si", "Si", "Si", "Si", "N", "N", "N", "N", "N", "N", "N", "N", "N", "N", "N", "N", "N", "N", "N", "Si", "Si", "Si", "Si", "Si", "Si", "Si", "Si", "Si", "Si", "Si", "Si", "N", "N", "N", "N", "N", "N", "N", "N", "N", "N", "N", "N", "N", "N", "N", "Si", "Si", "Si", "Si", "Si", "Si", "Si", "Si", "Si", "Si", "Si", "Si", "N", "N", "N", "N", "N", "N", "N", "N", "N", "N", "N", "N", "N", "N", "N", "N", "N", "N", "Si", "Si", "Si", "Si", "Si", "Si", "Si", "Si", "Si", "Si", "Si", "Si", "N", "N", "N", "N", "N", "N", "N", "N", "N", "N", "N", "N", "N", "N", "N", "Si", "Si", "Si", "Si", "Si", "Si", "Pt", "Pt", "Pt", "Pt", "Pt", "Pt", "Pt", "Pt", "Pt", "Pt", "Pt", "Pt", "Pt", "Pt", "Pt", "Sn", "Sn", "Sn", "Sn", "Sn", "Pt", "Pt", "Pt", "Pt", "Pt", "Pt", "Pt", "Pt", "Pt", "Pt", "Pt", "Pt", "Pt", "Pt", "Pt", "Sn", "Sn", "Sn", "Sn", "Sn", "Pt", "Pt", "Pt", "Pt", "Pt", "Pt", "Pt", "Pt", "Pt", "Pt", "Pt", "Pt", "Pt", "Pt", "Pt", "Sn", "Sn", "Sn", "Sn", "Sn", "Pt", "Pt", "Pt", "Pt", "Pt", "Pt", "Pt", "Pt", "Pt", "Pt", "Pt", "Pt", "Pt", "Pt", "Pt", "Sn", "Sn", "Sn", "Sn", "Sn"], "positions_angstrom": [[-2.397, 2.64, 6.534], [-10.139, 2.64, 6.534], [-17.881, 2.64, 6.534], [-4.316, 4.49, 6.71], [-12.058, 4.49, 6.71], [-19.801, 4.49, 6.71], [-6.486, 2.674, 5.5], [-14.228, 2.674, 5.5], [-21.97, 2.674, 5.5], [-5.366, 0.078, 5.989], [-13.108, 0.078, 5.989], [-20.85, 0.078, 5.989], [-3.924, 2.968, 5.928], [-11.666, 2.968, 5.928], [-19.408, 2.968, 5.928], [-1.309, 1.409, 6.053], [-9.051, 1.409, 6.053], [-16.793, 1.409, 6.053], [-1.311, 3.94, 6.152], [-9.053, 3.94, 6.152], [-16.796, 3.94, 6.152], [-0.106, 2.694, 6.346], [-7.848, 2.694, 6.346], [-15.59, 2.694, 6.346], [-1.415, 5.501, 6.854], [-9.157, 5.501, 6.854], [-16.899, 5.501, 6.854], [-6.213, 0.022, 7.577], [-13.955, 0.022, 7.577], [-21.697, 0.022, 7.577], [-5.227, 1.82, 6.013], [-12.969, 1.82, 6.013], [-20.711, 1.82, 6.013], [-3.04, 5.444, 7.486], [-10.782, 5.444, 7.486], [-18.524, 5.444, 7.486], [-5.354, 4.26, 8.086], [-13.096, 4.26, 8.086], [-20.838, 4.26, 8.086], [-0.1, 5.583, 8.052], [-7.843, 5.583, 8.052], [-15.585, 5.583, 8.052], [-23.136, 2.735, 8.14], [-7.652, 2.735, 8.14], [-15.394, 2.735, 8.14], [-5.274, 1.491, 8.033], [-13.016, 1.491, 8.033], [-20.758, 1.491, 8.033], [-2.644, 2.432, 8.268], [-10.386, 2.432, 8.268], [-18.128, 2.432, 8.268], [-3.626, 1.061, 8.594], [-11.368, 1.061, 8.594], [-19.11, 1.061, 8.594], [-6.079, 2.876, 8.725], [-13.822, 2.876, 8.725], [-21.564, 2.876, 8.725], [-1.23, 2.677, 9.21], [-8.972, 2.677, 9.21], [-16.715, 2.677, 9.21], [-0.337, 5.523, 9.775], [-8.079, 5.523, 9.775], [-15.822, 5.523, 9.775], [-1.194, 1.302, 10.279], [-8.936, 1.302, 10.279], [-16.678, 1.302, 10.279], [-1.208, 4.09, 10.213], [-8.95, 4.09, 10.213], [-16.693, 4.09, 10.213], [-3.872, 0.802, 10.279], [-11.614, 0.802, 10.279], [-19.356, 0.802, 10.279], [-6.017, 2.644, 10.432], [-13.76, 2.644, 10.432], [-21.502, 2.644, 10.432], [-6.566, 5.425, 10.652], [-14.308, 5.425, 10.652], [-22.05, 5.425, 10.652], [-5.442, 1.1, 10.974], [-13.184, 1.1, 10.974], [-20.926, 1.1, 10.974], [-2.522, 1.1, 11.358], [-10.264, 1.1, 11.358], [-18.006, 1.1, 11.358], [-6.393, 3.907, 11.523], [-14.135, 3.907, 11.523], [-21.878, 3.907, 11.523], [-1.582, 3.883, 11.903], [-9.329, 3.898, 11.907], [-17.06, 3.882, 11.905], [-2.735, 2.617, 12.204], [-10.475, 2.622, 12.18], [-18.214, 2.613, 12.206], [-2.2, 5.415, 12.447], [-9.966, 5.423, 12.469], [-17.677, 5.413, 12.45], [-23.229, 3.58, 12.549], [-7.746, 3.597, 12.552], [-15.482, 3.581, 12.555], [-5.084, 1.334, 12.655], [-12.828, 1.294, 12.657], [-20.572, 1.323, 12.648], [-5.122, 4.136, 12.687], [-12.868, 4.117, 12.692], [-20.601, 4.124, 12.671], [-4.199, 2.758, 13.158], [-11.945, 2.726, 13.113], [-19.689, 2.743, 13.14], [-5.188, 5.565, 13.663], [-12.94, 5.532, 13.694], [-20.676, 5.547, 13.644], [-2.232, 5.553, 14.172], [-10.007, 5.544, 14.209], [-17.704, 5.524, 14.179], [-7.538, 3.928, 14.244], [-15.262, 3.866, 14.259], [-23.029, 3.903, 14.243], [-6.719, 5.461, 14.463], [-14.466, 5.404, 14.516], [-22.212, 5.442, 14.433], [-1.442, 4.124, 14.753], [-9.186, 4.122, 14.73], [-16.917, 4.082, 14.751], [-3.847, 5.608, 14.732], [-11.629, 5.541, 14.805], [-19.336, 5.572, 14.707], [-3.916, 2.826, 14.886], [-11.627, 2.704, 14.805], [-19.416, 2.765, 14.862], [-1.423, 1.342, 14.733], [-9.144, 1.306, 14.774], [-16.888, 1.3, 14.765], [-6.762, 2.681, 15.169], [-14.446, 2.59, 15.12], [-22.253, 2.641, 15.15], [-7.514, 1.111, 15.344], [-15.274, 1.077, 15.356], [-23.037, 1.088, 15.294], [-2.249, 2.733, 15.413], [-9.982, 2.729, 15.347], [-17.752, 2.699, 15.377], [-5.268, 2.881, 16.052], [-12.92, 2.68, 15.977], [-20.761, 2.778, 16.032], [-4.093, 5.657, 16.425], [-11.9, 5.459, 16.525], [-19.601, 5.596, 16.391], [-5.099, 1.366, 16.876], [-12.862, 1.24, 16.99], [-20.635, 1.266, 16.909], [-5.215, 4.407, 16.957], [-12.792, 4.061, 16.956], [-20.7, 4.311, 16.902], [0.01, 0.526, 16.931], [-7.672, 0.594, 17.028], [-15.486, 0.771, 17.065], [-2.074, 2.503, 17.103], [-9.798, 2.498, 17.013], [-17.692, 2.476, 17.066], [-2.709, 5.456, 17.376], [-10.392, 5.336, 17.319], [-18.169, 5.395, 17.249], [-1.478, 0.986, 17.741], [-9.28, 0.962, 17.594], [-17.084, 1.003, 17.731], [-6.139, 5.863, 17.758], [-14.176, 6.554, 18.14], [-21.729, 5.662, 17.648], [-5.69, 6.27, 20.006], [-0.95, 9.512, 20.343], [-19.226, 7.864, 20.489], [-14.314, 10.828, 20.102], [-9.862, 9.351, 18.607], [-8.194, 10.585, 20.583], [-3.3, 7.627, 20.402], [-21.749, 5.346, 19.926], [-16.638, 9.388, 20.407], [-14.394, 7.954, 20.056], [-5.341, 9.32, 20.293], [-0.939, 6.636, 20.018], [-19.176, 10.766, 20.571], [-16.804, 6.585, 20.032], [-9.787, 6.918, 19.798], [-7.59, 8.044, 20.216], [-2.897, 9.397, 18.547], [-21.835, 8.158, 20.122], [-18.398, 3.757, 18.471], [-12.454, 9.298, 18.974], [-7.101, 9.258, 22.713], [-2.292, 6.477, 22.631], [-20.901, 9.508, 22.463], [-15.763, 7.886, 22.635], [-11.526, 5.221, 20.977], [-9.732, 6.766, 22.635], [-4.667, 10.773, 22.584], [0.003, 8.03, 22.564], [-18.178, 6.468, 22.682], [-13.442, 9.474, 22.619], [-7.074, 6.453, 22.614], [-2.395, 9.318, 22.657], [-20.831, 6.714, 22.548], [-15.848, 10.735, 22.668], [-11.745, 7.972, 21.206], [-9.86, 9.505, 22.542], [-4.75, 7.898, 22.617], [0.046, 5.276, 22.578], [-18.245, 9.218, 22.638], [-13.439, 6.54, 22.572], [-8.46, 5.919, 25.024], [-3.814, 9.288, 25.024], [-22.396, 7.042, 25.024], [-17.75, 10.411, 25.024], [-13.105, 8.165, 25.024], [-6.137, 7.604, 25.024], [-1.492, 10.972, 25.024], [-20.073, 8.726, 25.024], [-15.428, 6.481, 25.024], [-10.782, 9.849, 25.024], [-8.46, 8.726, 25.024], [-3.814, 6.481, 25.024], [-22.396, 9.849, 25.024], [-17.75, 7.604, 25.024], [-13.105, 10.972, 25.024], [-6.137, 10.411, 25.024], [-1.492, 8.165, 25.024], [-20.073, 5.919, 25.024], [-15.428, 9.288, 25.024], [-10.782, 7.042, 25.024], [-5.363, 6.294, 27.339], [-0.718, 9.662, 27.339], [-19.299, 7.416, 27.339], [-14.653, 10.785, 27.339], [-10.008, 8.539, 27.339], [-7.686, 10.224, 27.339], [-3.04, 7.978, 27.339], [-21.621, 5.732, 27.339], [-16.976, 9.101, 27.339], [-12.331, 6.855, 27.339], [-5.363, 9.101, 27.339], [-0.718, 6.855, 27.339], [-19.299, 10.223, 27.339], [-14.653, 7.978, 27.339], [-10.008, 5.732, 27.339], [-7.686, 7.416, 27.339], [-3.04, 10.785, 27.339], [-21.621, 8.539, 27.339], [-16.976, 6.294, 27.339], [-12.331, 9.662, 27.339]]}, "structure_relaxed_by_DFT": {"cell_angstrom": [[0.0, 5.614, 0.0], [-23.226, 0.0, 0.0], [0.0, 0.0, 32.839]], "elements": ["Si", "Si", "Si", "Si", "Si", "Si", "N", "N", "N", "N", "N", "N", "N", "N", "N", "N", "N", "N", "N", "N", "N", "Si", "Si", "Si", "Si", "Si", "Si", "Si", "Si", "Si", "Si", "Si", "Si", "N", "N", "N", "N", "N", "N", "N", "N", "N", "N", "N", "N", "N", "N", "N", "N", "N", "N", "Si", "Si", "Si", "Si", "Si", "Si", "Si", "Si", "Si", "Si", "Si", "Si", "N", "N", "N", "N", "N", "N", "N", "N", "N", "N", "N", "N", "N", "N", "N", "Si", "Si", "Si", "Si", "Si", "Si", "Si", "Si", "Si", "Si", "Si", "Si", "N", "N", "N", "N", "N", "N", "N", "N", "N", "N", "N", "N", "N", "N", "N", "Si", "Si", "Si", "Si", "Si", "Si", "Si", "Si", "Si", "Si", "Si", "Si", "N", "N", "N", "N", "N", "N", "N", "N", "N", "N", "N", "N", "N", "N", "N", "N", "N", "N", "Si", "Si", "Si", "Si", "Si", "Si", "Si", "Si", "Si", "Si", "Si", "Si", "N", "N", "N", "N", "N", "N", "N", "N", "N", "N", "N", "N", "N", "N", "N", "Si", "Si", "Si", "Si", "Si", "Si", "Pt", "Pt", "Pt", "Pt", "Pt", "Pt", "Pt", "Pt", "Pt", "Pt", "Pt", "Pt", "Pt", "Pt", "Pt", "Sn", "Sn", "Sn", "Sn", "Sn", "Pt", "Pt", "Pt", "Pt", "Pt", "Pt", "Pt", "Pt", "Pt", "Pt", "Pt", "Pt", "Pt", "Pt", "Pt", "Sn", "Sn", "Sn", "Sn", "Sn", "Pt", "Pt", "Pt", "Pt", "Pt", "Pt", "Pt", "Pt", "Pt", "Pt", "Pt", "Pt", "Pt", "Pt", "Pt", "Sn", "Sn", "Sn", "Sn", "Sn", "Pt", "Pt", "Pt", "Pt", "Pt", "Pt", "Pt", "Pt", "Pt", "Pt", "Pt", "Pt", "Pt", "Pt", "Pt", "Sn", "Sn", "Sn", "Sn", "Sn"], "positions_angstrom": [[-2.397, 2.64, 6.534], [-10.139, 2.64, 6.534], [-17.881, 2.64, 6.534], [-4.316, 4.49, 6.71], [-12.058, 4.49, 6.71], [-19.801, 4.49, 6.71], [-6.486, 2.674, 5.5], [-14.228, 2.674, 5.5], [-21.97, 2.674, 5.5], [-5.366, 0.078, 5.989], [-13.108, 0.078, 5.989], [-20.85, 0.078, 5.989], [-3.924, 2.968, 5.928], [-11.666, 2.968, 5.928], [-19.408, 2.968, 5.928], [-1.309, 1.409, 6.053], [-9.051, 1.409, 6.053], [-16.793, 1.409, 6.053], [-1.311, 3.94, 6.152], [-9.053, 3.94, 6.152], [-16.796, 3.94, 6.152], [-0.106, 2.694, 6.346], [-7.848, 2.694, 6.346], [-15.59, 2.694, 6.346], [-1.415, 5.501, 6.854], [-9.157, 5.501, 6.854], [-16.899, 5.501, 6.854], [-6.213, 0.022, 7.577], [-13.955, 0.022, 7.577], [-21.697, 0.022, 7.577], [-5.227, 1.82, 6.013], [-12.969, 1.82, 6.013], [-20.711, 1.82, 6.013], [-3.04, 5.444, 7.486], [-10.782, 5.444, 7.486], [-18.524, 5.444, 7.486], [-5.354, 4.26, 8.086], [-13.096, 4.26, 8.086], [-20.838, 4.26, 8.086], [-0.1, 5.583, 8.052], [-7.843, 5.583, 8.052], [-15.585, 5.583, 8.052], [-23.136, 2.735, 8.14], [-7.652, 2.735, 8.14], [-15.394, 2.735, 8.14], [-5.274, 1.491, 8.033], [-13.016, 1.491, 8.033], [-20.758, 1.491, 8.033], [-2.644, 2.432, 8.268], [-10.386, 2.432, 8.268], [-18.128, 2.432, 8.268], [-3.626, 1.061, 8.594], [-11.368, 1.061, 8.594], [-19.11, 1.061, 8.594], [-6.079, 2.876, 8.725], [-13.822, 2.876, 8.725], [-21.564, 2.876, 8.725], [-1.23, 2.677, 9.21], [-8.972, 2.677, 9.21], [-16.715, 2.677, 9.21], [-0.337, 5.523, 9.775], [-8.079, 5.523, 9.775], [-15.822, 5.523, 9.775], [-1.194, 1.302, 10.279], [-8.936, 1.302, 10.279], [-16.678, 1.302, 10.279], [-1.208, 4.09, 10.213], [-8.95, 4.09, 10.213], [-16.693, 4.09, 10.213], [-3.872, 0.802, 10.279], [-11.614, 0.802, 10.279], [-19.356, 0.802, 10.279], [-6.017, 2.644, 10.432], [-13.76, 2.644, 10.432], [-21.502, 2.644, 10.432], [-6.566, 5.425, 10.652], [-14.308, 5.425, 10.652], [-22.05, 5.425, 10.652], [-5.442, 1.1, 10.974], [-13.184, 1.1, 10.974], [-20.926, 1.1, 10.974], [-2.522, 1.1, 11.358], [-10.264, 1.1, 11.358], [-18.006, 1.1, 11.358], [-6.393, 3.907, 11.523], [-14.135, 3.907, 11.523], [-21.878, 3.907, 11.523], [-1.583, 3.882, 11.898], [-9.331, 3.897, 11.902], [-17.06, 3.884, 11.9], [-2.731, 2.615, 12.209], [-10.477, 2.623, 12.178], [-18.21, 2.614, 12.21], [-2.207, 5.41, 12.447], [-9.975, 5.419, 12.468], [-17.682, 5.413, 12.452], [-23.228, 3.588, 12.552], [-7.749, 3.603, 12.554], [-15.484, 3.595, 12.556], [-5.084, 1.326, 12.656], [-12.829, 1.296, 12.659], [-20.575, 1.327, 12.65], [-5.123, 4.132, 12.69], [-12.87, 4.12, 12.699], [-20.599, 4.127, 12.671], [-4.205, 2.751, 13.144], [-11.944, 2.729, 13.105], [-19.688, 2.747, 13.13], [-5.188, 5.559, 13.667], [-12.932, 5.536, 13.697], [-20.671, 5.55, 13.639], [-2.234, 5.543, 14.167], [-10.006, 5.552, 14.2], [-17.699, 5.528, 14.176], [-7.539, 3.927, 14.242], [-15.261, 3.881, 14.252], [-23.024, 3.907, 14.239], [-6.726, 5.462, 14.453], [-14.461, 5.416, 14.519], [-22.198, 5.44, 14.443], [-1.438, 4.12, 14.752], [-9.183, 4.138, 14.746], [-16.912, 4.092, 14.756], [-3.843, 5.596, 14.743], [-11.62, 5.561, 14.816], [-19.331, 5.583, 14.707], [-3.919, 2.801, 14.873], [-11.628, 2.719, 14.803], [-19.413, 2.784, 14.858], [-1.406, 1.327, 14.718], [-9.16, 1.332, 14.738], [-16.886, 1.305, 14.763], [-6.766, 2.667, 15.165], [-14.452, 2.608, 15.118], [-22.25, 2.651, 15.165], [-7.547, 1.11, 15.307], [-15.269, 1.09, 15.345], [-23.025, 1.089, 15.288], [-2.248, 2.718, 15.356], [-9.982, 2.741, 15.347], [-17.745, 2.705, 15.36], [-5.266, 2.84, 16.041], [-12.925, 2.712, 15.955], [-20.749, 2.805, 16.025], [-4.083, 5.617, 16.44], [-11.878, 5.519, 16.538], [-19.586, 5.618, 16.385], [-5.106, 1.328, 16.901], [-12.865, 1.285, 16.993], [-20.611, 1.294, 16.895], [-5.248, 4.382, 16.907], [-12.784, 4.106, 16.922], [-20.679, 4.331, 16.949], [0.029, 0.526, 16.934], [-7.725, 0.586, 16.974], [-15.482, 0.792, 17.06], [-2.063, 2.464, 17.043], [-9.796, 2.533, 17.027], [-17.692, 2.48, 17.058], [-2.683, 5.428, 17.383], [-10.431, 5.443, 17.453], [-18.157, 5.406, 17.246], [-1.464, 0.974, 17.721], [-9.252, 1.041, 17.708], [-17.074, 1.01, 17.724], [-6.208, 5.772, 17.651], [-14.175, 6.571, 18.138], [-21.703, 5.74, 17.668], [-6.207, 5.831, 19.95], [-0.908, 9.935, 20.432], [-19.322, 7.811, 20.393], [-14.357, 10.821, 20.083], [-9.932, 9.378, 18.602], [-8.566, 10.351, 20.706], [-3.733, 6.742, 20.258], [-21.667, 5.763, 19.965], [-16.691, 9.357, 20.408], [-14.41, 7.942, 20.05], [-4.376, 9.468, 20.383], [-1.05, 7.029, 19.97], [-19.16, 10.712, 20.572], [-16.835, 6.562, 20.026], [-9.085, 7.215, 19.965], [-6.765, 8.476, 19.946], [-2.601, 9.324, 18.547], [-21.89, 8.542, 20.083], [-18.426, 3.758, 18.431], [-12.554, 9.301, 18.908], [-7.047, 9.084, 22.65], [-2.271, 6.458, 22.535], [-20.875, 9.599, 22.486], [-15.674, 7.831, 22.582], [-11.357, 5.087, 20.795], [-9.818, 6.479, 22.61], [-4.699, 10.785, 22.669], [-0.028, 8.143, 22.499], [-18.079, 6.409, 22.637], [-13.275, 9.334, 22.475], [-7.134, 6.303, 22.58], [-2.462, 9.308, 22.57], [-20.773, 6.836, 22.562], [-15.695, 10.681, 22.633], [-11.549, 7.812, 20.908], [-9.94, 9.165, 22.605], [-4.706, 7.816, 22.555], [0.126, 5.433, 22.652], [-18.208, 9.113, 22.62], [-13.278, 6.468, 22.433], [-8.471, 5.929, 24.987], [-3.825, 9.297, 24.987], [-22.407, 7.052, 24.987], [-17.761, 10.42, 24.987], [-13.116, 8.174, 24.987], [-6.148, 7.613, 24.987], [-1.503, 10.982, 24.987], [-20.084, 8.736, 24.987], [-15.439, 6.49, 24.987], [-10.793, 9.859, 24.987], [-8.471, 8.736, 24.987], [-3.825, 6.49, 24.987], [-22.407, 9.859, 24.987], [-17.761, 7.613, 24.987], [-13.116, 10.982, 24.987], [-6.148, 10.42, 24.987], [-1.503, 8.174, 24.987], [-20.084, 5.929, 24.987], [-15.439, 9.297, 24.987], [-10.793, 7.052, 24.987], [-5.374, 6.303, 27.302], [-0.729, 9.672, 27.302], [-19.31, 7.426, 27.302], [-14.664, 10.794, 27.302], [-10.019, 8.549, 27.302], [-7.696, 10.233, 27.302], [-3.051, 7.987, 27.302], [-21.632, 5.742, 27.302], [-16.987, 9.11, 27.302], [-12.342, 6.864, 27.302], [-5.374, 9.11, 27.302], [-0.729, 6.864, 27.302], [-19.31, 10.233, 27.302], [-14.664, 7.987, 27.302], [-10.019, 5.742, 27.302], [-7.696, 7.426, 27.302], [-3.051, 10.794, 27.302], [-21.632, 8.549, 27.302], [-16.987, 6.303, 27.302], [-12.342, 9.672, 27.302]]}, "notes_on_the_results": {"warnings": ["The first layer's atoms have moved sideways against one another by 1.3 Å in rms, so that layer has turned or rearranged under the rest of the film, and the results are for that structure.", "The first layer has been pulled out of shape. For 2 of its 5 Sn, the nearest atom of the film's other layers is 4.03 to 4.20 Å away, against 2.77 Å as it was laid. Parting the film just behind that layer wasn't calculated.", "The ceramic's top, from which the height is taken, is at its highest Si, and 0.57 Å above the bare face's. Of the atoms in its outer 1 Å, 6 of 9 Si have risen by 0.38 to 1.45 Å, 4 of 15 N have risen by 0.10 to 0.22 Å, 2 of 9 Si have sunk by 0.17 to 0.22 Å and 3 of 15 N have sunk by 0.12 to 0.32 Å. The rest have kept their heights within 0.1 Å.", "The film lies on a reconstruction that, when bare, is 0.28 J/m² above the other. The work to part assumes that the face has time to rebuild as it's bared, and would be 2.44 J/m² if it hadn't. A film that is laid cold may stay on the lower reconstruction, where it takes 1.09 J/m² to part.", "The face's reconstructions come from short searches, so the film or the bare face may prefer yet another.", "In every placing that PET-MAD tried, some atom left its layer, so this interface is not abrupt."], "why_null": "work_to_part_by_PET_MAD_J_per_m2 and given_back_as_sides_relax_J_per_m2 weren't calculated for the slabs that give the work to part. Values of contact_angle_degrees that aren't known to be sound are left out."}, "run_times": ["search of a film's placings with PET-MAD (248 atoms): 394 s on 16 vCPUs (Intel Xeon).", "r²SCAN+rVV10 relaxation of a slab, 6 runs (80 to 248 atoms): 114 to 4,797 s each on 16 vCPUs (AMD EPYC).", "r²SCAN+rVV10 single point of a bare slab, 2 runs (168 atoms): 53 to 93 s each on 16 vCPUs (AMD EPYC, Intel Xeon).", "r²SCAN+rVV10 single point of a bare film in the DFT code, 2 runs (80 atoms): 158 to 230 s each on 16 vCPUs (Intel Xeon).", "r²SCAN+rVV10 single point of a joined cell, 2 runs (248 atoms): 118 to 120 s each on 32 vCPUs (Intel Xeon).", "r²SCAN+rVV10 single point of a crystal (28 atoms): 13 s on 16 vCPUs (Intel Xeon).", "HSE06 single point of a crystal (28 atoms): 31 s on 16 vCPUs (AMD EPYC).", "search of a film's placings with PET-MAD (248 atoms): 493 s on 16 vCPUs (AMD EPYC).", "r²SCAN+rVV10 relaxation of a joined cell (248 atoms): 1,587 s on 32 vCPUs (Intel Xeon).", "r²SCAN+rVV10 relaxation of a bare slab, 2 runs (168 atoms): 155 to 851 s each on 16 vCPUs (AMD EPYC, Intel Xeon).", "r²SCAN+rVV10 relaxation of a bare film in the DFT code, 2 runs (80 atoms): 436 to 1,341 s each on 16 vCPUs (AMD EPYC, Intel Xeon)."]}